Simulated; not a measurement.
{"formula": "KTaO3", "space_group": "Pm-3m", "property": "the electronic and static permittivities, Born charges and optical vibrations at Γ", "method": {"name": "the dielectric response, starting from the crystal as relaxed in BLYP", "program": "our DFT code", "run_in": "BLYP", "as_run": ["Our DFT code calculated the response to a field and the vibrations at Γ by perturbation theory in BLYP, for the relaxed crystal."], "by_quantity": ["birefringence: BLYP, of the electrons alone, at long wavelengths; in size", "refractive index: BLYP, of the electrons alone, at long wavelengths"], "in_general": "Perturbation theory gives the electronic permittivity and, except in most magnets, the Born charges. Where it can't take the ground state's functional, another stands in. Harmonic vibrations give the ions' part. Against measurements, r²SCAN's electronic permittivity was typically 5% off (HSE06's 2%), at worst 31% high or 66% low, and the top frequency 3%. Across 120 crystals, r²SCAN's static permittivity was typically 4% off below 20, and 21% above. Our DFT code gives the electrons' response and force constants. A repeat uses VASP. Our own scripts take slopes where runs give only forces or Berry phases, impose symmetry and sum rules, find the modes, and apply Gonze and Lee's formulas."}, "notes": ["Our DFT code calculated the response to a field and the vibrations at Γ by perturbation theory in BLYP, for the relaxed crystal."], "caution": "Some of these results are doubtful; see the notes after them.", "structure": {"cell": {"a": 4.057}, "sites": [["K", "1a", 0, 0, 0], ["Ta", "1b", 0.5, 0.5, 0.5], ["O", "3c", 0, 0.5, 0.5]], "relaxed_in": "BLYP", "starting_structure": "a measured one from the Crystallography Open Database"}, "values": {"electronic_permittivity": 5.38, "static_permittivity": null, "refractive_index": 2.32, "birefringence": 0, "lowest_optical_vibration_at_Γ_in_cm⁻¹": -112, "highest_vibration_at_Γ_without_the_longitudinal_shift_in_cm⁻¹": 493, "highest_vibration_at_Γ_with_the_longitudinal_shift_in_cm⁻¹": 741}, "notes_on_the_results": {"notes": ["Electronic permittivity ε∞, with the ions held: 5.38. Well below the gap and above the vibrations, the mean gives a refractive index of 2.320.", "Born charges in e, as means over directions: K +1.15, Ta +8.75, O −3.30 (principal values −6.56, −1.67 and −1.67).", "The static permittivity is too unsure to count as a result. A vibration at Γ is imaginary, at 112i cm⁻¹, so in BLYP the crystal would distort, unless zero-point motion or heat holds it. The ions' response holds only at a minimum. Moving the atoms along the vibration at 112i cm⁻¹ would lower the space group to P4mm, R3m or Amm2, or further, depending on how its components are combined. From the electrons and the real vibrations alone, the static permittivity would be 11.2.", "Optical vibrations at Γ, without the longitudinal shift, in cm⁻¹: 112i* (×3), 174* (×3), 267 (×3), 493* (×3). Those marked * are infrared-active. The lowest one's kinetic energy is 74% O and 24% Ta, and the highest one's 100% O. With the field that a long polar wave brings, the highest frequency in any direction is 741 cm⁻¹, and that vibration's kinetic energy is 92% O."], "on_the_method": {"caveats": ["The static permittivity is too unsure to count as a result. A vibration at Γ is imaginary, at 112i cm⁻¹, so in BLYP the crystal would distort, unless zero-point motion or heat holds it."]}}, "run_times": {"this_calculation": ["Our DFT code, BLYP DFPT Γ-point phonons, permittivity and Born charges with their ground state (5 atoms, 256 k-points, 256-point k-mesh for the field's response in a reduced basis): 2.1 min on 4 vCPUs (Intel Xeon)."]}}